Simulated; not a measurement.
{"formula": "C12H16CaK2N12O16", "space_group": "C2/m", "property": "point defect", "of": {"defect": "Si on N's site", "site": ["N", "8j", 0.1009, 0.2681, 0.59]}, "method": {"name": "HSE06 supercell at one k-point, with the atoms held where r²SCAN+rVV10 left them after a search in PBEsol, and corrected for its size", "program": "VASP 6.6.1, with our DFT code for the band gap and the permittivities, and pydefect 0.10.1 for the correction"}, "notes": ["Charges from +3 to −1 were calculated, in a supercell of 118 atoms whose images lie 10.5 Å apart. There, at one mean-value k-point, away from Γ, VASP relaxed 19 defect structures with PBEsol, and then, with r²SCAN+rVV10, the best at each charge that the defect held. A relaxation stops, often at its first step in the second functional, once it is predicted to gain under 4 meV more in the first or 8 meV in the second, and that gain is counted. One that runs out of steps may have up to 50 meV left. The size correction (after Kumagai and Oba) uses a static permittivity of 4.0 to 9.0 by axis. Of three sites it is on the one that is lowest at a charge of −1, by 0.35 and 0.40 eV in PBEsol. Its other charges were started only there, and on another site its levels may differ. Of the four sites that N has, only three were calculated.", "The remaining notes are on the crystal's structure and ground state.", "The gap in r²SCAN+rVV10 is typically 20 to 30% too narrow, by our tests."], "caution": "Some of these results are doubtful; see the notes after them.", "structure": {"cell": {"a": 10.487, "b": 16.267, "c": 6.841, "beta": 97.97}, "sites": [["K", "4i", 0.3602, 0, 0.2213], ["Ca", "2a", 0, 0, 0], ["C", "4g", 0, 0.3208, 0], ["C", "4h", 0, 0.3141, 0.5], ["C", "8j", 0.1024, 0.1832, 0.5909], ["C", "8j", 0.1032, 0.1901, 0.0906], ["O", "4g", 0, 0.3962, 0], ["O", "4h", 0, 0.3894, 0.5], ["O", "4i", 0.1058, 0, 0.3318], ["O", "4i", 0.1923, 0, 0.8579], ["O", "8j", 0.1997, 0.1476, 0.676], ["O", "8j", 0.1999, 0.1538, 0.1748], ["N", "4g", 0, 0.1489, 0], ["N", "4h", 0, 0.1414, 0.5], ["N", "8j", 0.1009, 0.2681, 0.59], ["N", "8j", 0.1005, 0.2751, 0.0911], ["H", "8j", 0.0753, 0.0482, 0.398], ["H", "8j", 0.1787, 0.2986, 0.6681], ["H", "8j", 0.1776, 0.306, 0.1687], ["H", "8j", 0.2018, 0.0487, 0.7766]], "relaxed_in": "r²SCAN+rVV10", "starting_structure": "a measured one from the Crystallography Open Database"}, "values": {"host_band_gap_eV": 6.2, "stable_charges": [3, 1, 0, -1], "further_charges_may_be_stable": true, "transition_levels": [{"charges": "+3/+1", "above_valence_band_eV": 2.04, "below_conduction_band_eV": 4.16}, {"charges": "+1/0", "above_valence_band_eV": 3.75, "below_conduction_band_eV": 2.46}, {"charges": "0/-1", "above_valence_band_eV": 3.92, "below_conduction_band_eV": 2.29}]}, "ground_state": {"method": "r²SCAN+rVV10", "program": "our DFT code", "energy_above_hull_meV_per_atom": 6, "magnetic_order": "none"}, "notes_on_the_results": {"notes": ["VASP then ran HSE06 on five of the defect's structures and on the perfect cell, with the atoms held. Those are the states that were stable in r²SCAN or might become so, and the hybrid hasn't tested any other charge. The valence-band top is the perfect cell's highest level, moved by r²SCAN's step from its k-point to the true top, and the gap of 6.2 eV is HSE06's by our DFT code.", "As the Fermi level rises through the gap, the defect's charge goes from +3 to +1, then 0, then −1. (+3/+1) lies 2.04 eV above the valence-band top and 4.16 eV below the conduction-band bottom. It takes more than one electron at once (negative U), and there the charge +2 lies 0.79 eV higher. (+1/0) lies 3.75 eV above the valence-band top and 2.46 eV below the conduction-band bottom. (0/−1) lies 3.92 eV above the valence-band top and 2.29 eV below the conduction-band bottom.", "Counting from the valence-band top, the study from r²SCAN+rVV10's energies, in the same gap, has (+3/+1) at 1.90 eV; (+1/0) at 3.53 eV; (0/−1) at 3.74 eV.", "At a charge of −1, it has 1 H at 1.47 Å and 2 C at 1.83 Å, where N had 1 H at 1.04 Å and 2 C at 1.38 Å, and lies 0.8 Å off the site, and 2 O atoms have moved 0.8 Å away from the defect's site. At a charge of 0, with one unpaired electron and 82% of the atoms' spin on three O, one Si and three C, it has 1 H at 1.45 Å and 2 C at 1.82 to 1.85 Å, where N had 1 H at 1.04 Å and 2 C at 1.38 Å, and lies 0.9 Å off the site, and one O atom has moved 0.9 Å away from the defect's site. At a charge of +1, it has 1 H at 1.46 Å, 1 O at 1.70 Å and 2 C at 1.86 Å, where N had 1 H at 1.04 Å and 2 C at 1.38 Å, and lies 0.7 Å off the site, and 2 O atoms have moved 0.7 to 1.0 Å off their sites. At a charge of +3, it has 1 O at 1.66 Å, 1 N at 1.78 Å and 2 C at 1.90 Å, where N had 1 H at 1.04 Å and 2 C at 1.38 Å (of which 1 H is now 3.49 Å away), and lies 1.6 Å off the site, and 2 H atoms have moved 1.5 Å away from the defect's site.", "No charge more positive than +3 was calculated, though it may reach one, so a level may be missing. Only the nearest neighbours are listed, so longer bonds may be left out.", "The charge 0 is stable by only 0.08 eV, which is within this method's error, so it may not be stable at all. HSE06 often makes so wide a gap too narrow, by a few tenths of an eV or, in the widest, by over 2 eV, so levels may lie further from one edge or both than is given, and one just inside the true gap may be missed."], "on_the_method": {"known_error": "Only two deep acceptors' levels were checked, which were 0.06 and 0.13 eV deeper than measured."}}, "run_times": {"this_property": ["Our DFT code, r²SCAN single point, 2 runs (59 atoms): 14 s (24 k-points) and 21 s (80 k-points) on 16 vCPUs (AMD EPYC).", "Our DFT code, r²SCAN single point with band energies, 3 runs (59 atoms): from 17 s (24 k-points, bands at 32 k-points) to 23 s (36 k-points, bands at 4 k-points) on 16 vCPUs, summing to 62 s.", "Our DFT code, HSE06 single point with band energies (59 atoms, 12 k-points, bands at 3 k-points): 5.1 min on 16 vCPUs (Intel Xeon).", "Our DFT code, r²SCAN DFPT Γ-point phonons, permittivity and Born charges with their ground state (59 atoms, 24 k-points, further k-points of its own for the field's response): 4.2 min on 16 vCPUs (Intel Xeon).", "pydefect, finite-size charge corrections, 26 runs: 2 to 5 s each on 4 vCPUs, summing to 74 s.", "Its runs, timed or not, include those on the perfect crystal, and the semilocal search for the defect's structures."]}}